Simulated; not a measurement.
{"formula": "Er2NiAs2", "space_group": "P6_3/mmc", "property": "relaxed structure and formation energy", "method": {"name": "r²SCAN", "program": "our DFT code", "known_error": "On compounds of trivalent lanthanides with 4f in the core in our tests, it missed measured volumes by 1.5% and five formation enthalpies by 0.1 eV per atom on average. Its competing phases and elements may have used any of our builds. Put on one zero, their energies agreed within 0.13 meV per atom in nine of ten, but about one magnetic run in fifty ended in another state."}, "notes": ["A learned potential took the relaxation's first steps, and DFT finished it. No distortion of lower symmetry was looked for, except any that an order of spins or orbitals brings, so the crystal may be unstable against one.", "The hull is built from a list of measured and predicted phases of these elements, in the same method. Most of those were relaxed by a learned potential and then loosely by DFT, which in a few left the potential's cell as it was.", "The states at the Fermi level are averaged over about 0.1 eV.", "A label such as As1 counts that element's sites, in the structure's order.", "Er is calculated as trivalent, with its 4f electrons held in the core, so their moment and levels are left out. Its PAW file is pslibrary's, regenerated with an added f projector that was set by agreement with VASP.", "Holding 4f in the core leaves false steps in formation energy from one lanthanide to the next. The energy above the hull mostly cancels these steps. A frozen 4f shell overstates the lanthanides' contraction."], "values": {"formation_energy_eV_per_atom": -1.412, "energy_above_hull_meV_per_atom": 27, "band_gap_eV": 0.0, "states_at_fermi_level_per_eV_per_atom": 0.22, "unenhanced_sommerfeld_coefficient_mJ_per_K2_per_mol_of_atoms": 0.51, "density_g_per_cm3": 9.05, "volume_Å3_per_atom": 19.93, "magnetic_order_without_4f_moments": "none", "dimensions_of_bonding": 3, "is_polar": false, "nearest_neighbours_Å": {"Ni–As": 2.34, "Er–As": 2.86}, "neighbours": {"Er": "6 As (3 at 2.86 and 3 at 2.99 Å) and 3 Ni at 2.99 Å [ErAs₆ octahedron, angles 85 to 92°]", "Ni": "3 As at 2.34 Å and 6 Er at 2.99 Å [NiAs₃ trigonal plane]", "As1": "6 Er at 2.86 Å", "As2": "3 Ni at 2.34 Å and 6 Er at 2.99 Å"}, "shortest_distances_of_other_pairs_Å": {"Er–Er": 3.72}, "lowest_mixture_of_other_formulas": [{"formula": "ErAs", "space_group": "Fm-3m", "share_of_atoms": 0.8, "formation_energy_eV_per_atom": -1.799, "structure_is_from": "the Materials Project"}, {"formula": "Ni", "share_of_atoms": 0.2}], "energy_above_that_mixture_meV_per_atom": 27}, "structure": {"cell": {"a": 4.049, "c": 14.034}, "sites": [["Er", "4f", "1/3", "2/3", 0.6175], ["Ni", "2b", 0, 0, 0.25], ["As", "2a", 0, 0, 0], ["As", "2c", "1/3", "2/3", 0.25]], "relaxed_in": "r²SCAN", "before_relaxation": {"source": "a calculated one from the Materials Project", "space_group": "P6_3/mmc", "cell": {"a": 4.053, "c": 14.031}, "sites": [["Er", "4f", "1/3", "2/3", 0.6176], ["Ni", "2b", 0, 0, 0.25], ["As", "2a", 0, 0, 0], ["As", "2c", "1/3", "2/3", 0.25]]}}, "notes_on_the_results": {"notes": ["Through its 6 As, Er shares a face with 1 Er, edges with 9 Er and 3 Ni, and corners with 9 Er (Er–As–Er 134 to 180°) and 3 Ni. Through its 3 As, Ni shares edges with 6 Er, and corners with 6 Er and 6 Ni (Ni–As–Ni 120°).", "The formation energy is relative to hcp Er (taken without spin, though weak 5d moments would lower that metal by about 20 meV per atom in r²SCAN with 4f frozen), ferromagnetic fcc Ni and black As (not its usual form).", "Another structure of this formula, one from the Materials Project in space group P6_3mc, is level with the crystal, and has nearly the same volume.", "The relaxed crystal is itself among the listed phases, one from the Materials Project, and the Materials Project or the COD lists a sample in its space group.", "No lower state came from starting with parallel spins.", "Its electrons could fill whole bands, but these overlap the next by at least 1.03 eV."]}, "run_times": {"relaxation_and_ground_state": ["The learned potential PET-OMat, first guess at the structure, which DFT may not use (10 atoms): 7 s on 4 vCPUs (Intel Xeon).", "Our DFT code, r²SCAN single point, 5 runs (10 atoms): from 10 s (243 k-points, light settings) to 21 s (576 k-points) on 4 vCPUs (AMD EPYC), summing to 77 s.", "Our DFT code, r²SCAN relaxation (10 atoms, 243 k-points, 4 steps): 20 s on 4 vCPUs (AMD EPYC).", "Our DFT code, r²SCAN single point with band energies (10 atoms, 300 k-points, bands at 108 k-points): 8 s on 16 vCPUs (AMD EPYC).", "Together these used 9.1 vCPU-minutes."]}}